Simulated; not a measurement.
{"series": "Loss of F from MCp2F2 as a radical, in the gas", "what_changes": "the central atom, M", "about": "These values are gathered from the members' own records, and the series may have further members that aren't given here. A pair of members is compared in the methods that have both. The methods disagree on it if two put it in opposite orders, each by more than any stated margin, and it's otherwise too close to tell if one is within that margin. Signs are counted likewise. A percentage is null where the mean size is within the margin. Agreement between methods doesn't show that they're right.", "quantities": [{"quantity": "the reaction's enthalpy at 298 K, in kJ/mol", "methods_and_checks": ["Single points, in Gaussian bases, on PBE0-D3(BJ) structures, with shared vibrational and spin–orbit terms. CCSD(T) is in a triple-zeta basis, with MP2's correction to quadruple zeta. A member may never have been made. The check that follows covers only the members that are marked as within it. On 30 measured transition metals' bond enthalpies (nearly all to F, Cl or methyl, and none of them to Zr or Hf), ωB97M-V is off by a mean of 18 kJ/mol (4.8%), and passes the marks that were set beforehand."], "members": [{"member": "TiCp2F2", "note": "It's within the check.", "ωB97M-V": 439.7, "PBE0-D3(BJ)": 440.2, "r²SCAN-D4": 482.3, "ωB97M(2)": 462.8, "CCSD(T)": 464.2}, {"member": "ZrCp2F2", "ωB97M-V": 578.2, "PBE0-D3(BJ)": 561.6, "r²SCAN-D4": 580.5, "ωB97M(2)": 576.7, "CCSD(T)": 574.9}, {"member": "HfCp2F2", "ωB97M-V": 606.1, "PBE0-D3(BJ)": 586.8, "r²SCAN-D4": 603.7, "ωB97M(2)": 601.9, "CCSD(T)": 609.9}], "agreement": {"margin": 4.0, "all methods": {"on_each_member's_sign": {"agree": 3, "disagree": 0}, "on_each_pair's_order": {"agree": 3, "disagree": 0}}, "PBE0-D3(BJ) against ωB97M-V": {"on_each_member's_sign": {"agree": 3, "disagree": 0}, "on_each_pair's_order": {"agree": 3, "disagree": 0}, "mean_difference": -11.8, "mean_absolute_difference_as_percent_of_the_mean_size": 2.2, "mean_absolute_difference_in_changes_between_members_as_percent_of_their_mean_size": 11.9}, "r²SCAN-D4 against ωB97M-V": {"on_each_member's_sign": {"agree": 3, "disagree": 0}, "on_each_pair's_order": {"agree": 3, "disagree": 0}, "mean_difference": 14.2, "mean_absolute_difference_as_percent_of_the_mean_size": 2.9, "mean_absolute_difference_in_changes_between_members_as_percent_of_their_mean_size": 27.0}, "ωB97M(2) against ωB97M-V": {"on_each_member's_sign": {"agree": 3, "disagree": 0}, "on_each_pair's_order": {"agree": 3, "disagree": 0}, "mean_difference": 5.8, "mean_absolute_difference_as_percent_of_the_mean_size": 1.8, "mean_absolute_difference_in_changes_between_members_as_percent_of_their_mean_size": 16.4}, "CCSD(T) against ωB97M-V": {"on_each_member's_sign": {"agree": 3, "disagree": 0}, "on_each_pair's_order": {"agree": 3, "disagree": 0}, "mean_difference": 8.33, "mean_absolute_difference_as_percent_of_the_mean_size": 1.9, "mean_absolute_difference_in_changes_between_members_as_percent_of_their_mean_size": 16.7}}}, {"quantity": "the length of the bond that breaks, in Å", "methods_and_checks": ["Relaxed in PBE0-D3(BJ), in the DFT code. On 33 measured gas-phase bond lengths, PBE0-D3(BJ) is off by a mean of 0.009 Å (0.5%), and passes the marks that were set beforehand."], "members": [{"member": "TiCp2F2", "PBE0-D3(BJ)": 1.818}, {"member": "ZrCp2F2", "PBE0-D3(BJ)": 1.937}, {"member": "HfCp2F2", "PBE0-D3(BJ)": 1.93}]}]}